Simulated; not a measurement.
{"formula": "Mn3Co2RhAs3", "space_group": "Amm2", "property": "plasma frequency and Fermi velocity", "method": {"name": "r²SCAN", "program": "The DFT code and BoltzTraP2 26.3.1", "known_error": "In our tests on 28 metals, its plasma frequencies missed the measured ones by 13% in the median and were mostly too high, most of all in the magnets Fe and FeSn, at 1.7 and 2.6 times the measured."}, "notes": ["BoltzTraP2 interpolated the bands from 273 irreducible k-points. The sums over the Fermi surface are at 300 K, without spin–orbit coupling. The plasma frequency is Drude's, unscreened. All electrons are taken to have one mean free path λ, which isn't calculated. Correlations that make electrons heavier are left out.", "These are the figures of the magnetic order that is given, and can change much with that order.", "The remaining notes are on the crystal's structure and ground state.", "r²SCAN puts the magnetic metals Cr, Fe and Co too low in energy beside many of their compounds, so one that has been made can seem unstable, most of all where that element is among its competing phases.", "r²SCAN can give a metal moments that are too large, or that the real one lacks, and can choose the wrong order.", "r²SCAN's large moments on Mn made several metals' volumes over 5% too large in our tests."], "structure": {"cell": {"a": 3.645, "b": 10.77, "c": 6.345}, "sites": [["Mn", "2a", 0, 0, 0], ["Mn", "4d", 0, 0.2023, 0.3784], ["Co", "4e", 0.5, 0.1296, 0.7181], ["Rh", "2b", 0.5, 0, 0.3315], ["As", "2a", 0, 0, 0.6096], ["As", "4e", 0.5, 0.1713, 0.0775]], "relaxed_in": "r²SCAN", "starting_structure": "a calculated one from the Materials Project"}, "values": {"plasma_frequency_eV": 2.13, "rms_fermi_velocity_1e5_m_per_s": 2.53, "resistivity_times_mean_free_path_1e-16_ohm_m2": 30.9, "lowest_plasma_frequency_eV": 2.0, "highest_plasma_frequency_eV": 2.25, "resistivity_times_mean_free_path_along_best_axis_1e-16_ohm_m2": 24.7, "resistivity_times_mean_free_path_along_worst_axis_1e-16_ohm_m2": 37.3, "spin_polarisation_of_current_percent": 23}, "ground_state": {"method": "r²SCAN", "program": "dft", "energy_above_hull_meV_per_atom": 32, "magnetic_order": "ferrimagnetic"}, "notes_on_the_results": {"notes": ["The plasma frequency is 2.25 eV along a, 2.15 along c and 2.00 along b, with a root mean square of 2.13.", "The resistivity times λ is 24.7 × 10⁻¹⁶ Ω m² along a, 33.8 along c and 37.3 along b, with a harmonic mean of 30.9.", "The mean plasma frequency is 1.67 eV for the majority spin and 1.32 eV for the minority spin, which add in squares. In these sums the two spins have 0.14 and 0.24 states per eV and atom, with root-mean-square velocities of 3.25 and 1.98 × 10⁵ m/s. With one relaxation time, the current's spin polarisation is 23%, in favour of the majority spin."]}, "run_times": {"this_property": ["r²SCAN single point with band energies, 3 runs (9 atoms, 720 k-points, spin-polarised): from 26 s (bands at 100 k-points) to 50 s (bands at 320 k-points) on 16 vCPUs (AMD EPYC), summing to 2.0 min.", "BoltzTraP2, band interpolation and Boltzmann transport, 2 runs (9 atoms, 10 bands): 5 s (100 irreducible k-points) and 5 s (273 irreducible k-points) on 4 vCPUs (AMD EPYC).", "Together these used 32 vCPU-minutes."]}}